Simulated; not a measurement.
{"formula": "Y(SH)S", "space_group": "P2_1/m", "property": "band gap", "method": {"name": "HSE06, without phonons or spin–orbit coupling, but for the values that name the coupling", "program": "dft", "known_error": "In our tests on 150 semiconductors to which it gave 1 to 4 eV, HSE06 missed the measured gap by 0.3 eV on average, and was up to about 1 eV too narrow in ionic ones."}, "notes": ["Coordinates of k are in the reciprocal axes of the conventional cell."], "structure": {"cell": {"a": 5.383, "b": 4.182, "c": 7.218, "beta": 109.18}, "sites": [["Y", "2e", 0.1701, 0.25, 0.3182], ["H", "2e", 0.505, 0.25, 0.9224], ["S", "2e", 0.7213, 0.25, 0.4253], ["S", "2e", 0.7606, 0.25, 0.9389]], "relaxed_in": "r²SCAN", "starting_structure": "a calculated one, made by putting other elements into a structure from the Materials Project or the Crystallography Open Database and relaxing it with the learned potential PET-OMat"}, "values": {"band_gap_eV": 3.05, "gap_type": "indirect", "valence_top_at": "zone-boundary point k = (0.5, 0, 0)", "conduction_bottom_at": "Γ", "least_direct_gap_eV": 3.12, "least_direct_gap_at": "Γ", "band_gap_with_spin_orbit_eV": 3.05}, "ground_state": {"method": "r²SCAN", "program": "dft", "energy_above_hull_meV_per_atom": 7, "band_gap_eV": 2.44, "magnetic_order": "none"}, "notes_on_the_results": {"notes": ["Spin–orbit coupling doesn't change the gap in r²SCAN on this structure, and so is taken not to change HSE06's."]}, "run_times": {"this_property": ["HSE06 single point with band energies (8 atoms, 80 k-points, bands at 2 k-points): 11 s on 16 vCPUs (Intel Xeon).", "r²SCAN+SOC single point with band energies (8 atoms, 72 k-points, with a search for the band edges over many further k-points): 5 s on 16 vCPUs (Intel Xeon).", "Together these used 4.3 vCPU-minutes.", "Of these, the runs added for a study of the band edges with spin–orbit coupling (methods run: r²SCAN+SOC) used 80 vCPU-seconds.", "A calculation may also rest on runs that weren't added for it."]}}